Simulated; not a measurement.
{"formula": "K3AgCo2Cl8", "space_group": "P-3m1", "property": "electric field gradients and quadrupole couplings", "method": {"name": "r²SCAN+U+rVV10 (U = 2.3 eV on Co)", "program": "dft", "known_error": "In our tests on 74 crystals, none a known magnet or with a U, 83 quadrupole couplings lay typically 10% from the measured ones, but small ones can be far off, and in four salts with nearly degenerate d orbitals Fe's Mössbauer splittings were mostly 1.6 to 3 times too large."}, "notes": ["The gradients are for atoms at rest. Vzz is the tensor's principal value of largest size. A coupling is the size of eQVzz/h, for the isotope's tabulated quadrupole moment Q (Stone, IAEA, INDC(NDS)-0833, 2021). A site's number counts its element's sites in the structure's order.", "The gradients are those of the magnetic state, whose order, uneven filling of the orbitals or slight distortion can give a site a gradient or an asymmetry that the structure's symmetry forbids. Where it makes a site's atoms differ, the largest is given. An NQR line leaves out the hyperfine field of that order, which would split it.", "The remaining notes are on the crystal's structure and ground state.", "In our tests on five chlorides and bromides, the gap in r²SCAN with a U was up to 1.5 eV too narrow.", "r²SCAN+U+rVV10 can choose the wrong magnetic order, or give one to a crystal that really has none."], "caution": "The crystal's structure or ground state is in some doubt; see the notes after the results.", "structure": {"cell": {"a": 7.08, "c": 8.81}, "sites": [["K", "1a", 0, 0, 0], ["K", "2d", "1/3", "2/3", 0.393], ["Ag", "1b", 0, 0, 0.5], ["Co", "2d", "1/3", "2/3", 0.8071], ["Cl", "2d", "1/3", "2/3", 0.0584], ["Cl", "6i", 0.1661, 0.8339, 0.6953]], "relaxed_in": "r²SCAN+U+rVV10 (U = 2.3 eV on Co)", "starting_structure": "a calculated one from the Alexandria database"}, "values": {"sites": {"K1": {"Vzz_1e21_V_per_m2": -1.31, "asymmetry": 0.0, "isotope": "39K", "quadrupole_coupling_size_MHz": 1.91, "highest_NQR_line_MHz": 0.956}, "K2": {"Vzz_1e21_V_per_m2": -1.61, "asymmetry": 0.0, "isotope": "39K", "quadrupole_coupling_size_MHz": 2.34, "highest_NQR_line_MHz": 1.17}, "Ag": {"Vzz_1e21_V_per_m2": -1.75, "asymmetry": 0.07}, "Co": {"Vzz_1e21_V_per_m2": 0.8, "asymmetry": 0.03, "isotope": "59Co", "quadrupole_coupling_size_MHz": 8.11, "highest_NQR_line_MHz": 1.74}, "Cl1": {"Vzz_1e21_V_per_m2": 9.54, "asymmetry": 0.0, "Vzz_axis": "along c (towards a neighbouring Co)", "isotope": "35Cl", "quadrupole_coupling_size_MHz": 18.8, "highest_NQR_line_MHz": 9.42}, "Cl2": {"Vzz_1e21_V_per_m2": 10.1, "asymmetry": 0.2, "Vzz_axis": "towards a neighbouring Co", "isotope": "35Cl", "quadrupole_coupling_size_MHz": 20.0, "highest_NQR_line_MHz": 10.1}}}, "ground_state": {"method": "r²SCAN+U+rVV10", "program": "dft", "energy_above_hull_meV_per_atom": 59, "magnetic_order": "antiferromagnetic"}, "notes_on_the_results": {"notes": ["By Löwdin's projections, Cl1's p orbital along the axis of Vzz holds 1.79 electrons, and the two across it 1.96 each on average; Cl2's p orbital along the axis of Vzz holds 1.79 electrons, and the two across it 1.95 each on average. These counts move charge from anions to cations, so they compare only between sites with like neighbours, and to about 0.03 electron. In our tests an imbalance of under 0.2 electron followed the gradient poorly.", "The remaining notes are on the crystal's structure and ground state.", "The electrons with a U may settle in several states, and this is the lowest that a search found in this cell."]}, "run_times": {"this_property": ["r²SCAN+U+rVV10 single point with electric field gradients (28 atoms, 72 k-points, spin-polarised): 69 s on 16 vCPUs (Intel Xeon).", "r²SCAN+U+rVV10 single point (28 atoms, 72 k-points, spin-polarised): 2.1 min on 16 vCPUs (Intel Xeon).", "Together these used 52 vCPU-minutes."]}}